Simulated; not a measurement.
{"formula": "Na2LiRuF6", "space_group": "P2_1/c", "property": "refractive index and optical absorption", "method": {"name": "r²SCAN by independent particles, moved to HSE06's gap, without excitons, local fields, phonons or spin–orbit coupling", "program": "dft", "known_error": "We have no test on magnets, and in our tests on 54 other crystals with direct gaps over 1.2 eV, it missed the refractive index measured below the gap by 3% on average."}, "notes": ["The onsets share the error of HSE06's gap. In our one test on a magnet of a 4d or 5d metal HSE06's gap was about 2 eV wider than the measured one, and in 44 magnetic insulators of 3d metals it missed by 0.7 eV on average.", "Coordinates of k are in the reciprocal axes of the conventional cell.", "The remaining notes are on the crystal's structure and ground state.", "r²SCAN can choose the wrong magnetic order, or give one to a crystal that really has none."], "caution": "Some of these results are doubtful; see the notes after them.", "values": {"refractive_index_at_long_wavelengths": 1.52, "electronic_permittivity": 2.32, "refractive_index_at_589_nm": 1.54, "refractive_index_at_589_nm_by_polarisation": {"at 3° from a": 1.53, "along b": 1.54, "nearly perpendicular to the ab plane": 1.55}, "birefringence_at_long_wavelengths": 0.015, "birefringence_at_589_nm": 0.018, "abbe_number": 38, "onset_of_direct_absorption_at_1_per_μm_eV": 2.79, "onset_above_band_gap_eV": 0.06, "onset_of_direct_absorption_at_10_per_μm_eV": 6.92, "direct_absorption_at_589_nm_per_μm": 0, "efficiency_of_an_ideal_solar_cell_0.5_μm_thick_by_direct_absorption_percent": 1.6}, "structure": {"cell": {"a": 5.332, "b": 5.556, "c": 9.227, "beta": 123.93}, "sites": [["Na", "4e", 0.2201, 0.0654, 0.7443], ["Li", "2a", 0, 0, 0], ["Ru", "2d", 0.5, 0, 0.5], ["F", "4e", 0.1378, 0.204, 0.4439], ["F", "4e", 0.2509, 0.7057, 0.4424], ["F", "4e", 0.3628, 0.0368, 0.2523]], "relaxed_in": "r²SCAN", "starting_structure": "a calculated one from the Open Quantum Materials Database"}, "ground_state": {"method": "r²SCAN", "program": "dft", "energy_above_hull_meV_per_atom": 22, "magnetic_order": "ferromagnetic", "kind_of_order_is_decided_in_this_method": false}, "notes_on_the_results": {"notes": ["Every transition is moved up by 1.86 eV, which makes the least direct gap 2.76 eV, as in HSE06. The band gap in HSE06 is 2.74 eV, and without phonons nothing is absorbed between the two.", "The transition across r²SCAN's least direct gap, at the zone-boundary point k = (0.5, 0.5, −0.5), is forbidden or nearly so: its Kane energy 2|p|²/m is under 0.01 eV. No transition at that point up to 3.0 eV higher has a mean Kane energy of 1 eV.", "The polarisations' onsets lie close together: their spread, from where one reaches 1 per μm to where all do, is 0.02 eV.", "Up to 10 eV, the mean ε₂, smoothed by 0.1 eV, has peaks of 0.79 at 7.5 eV, 2.9 at 8.9 eV and 2.7 at 9.5 eV.", "Sunlight (AM1.5G) offers 3.6 mA/cm² above the band gap of 2.74 eV, of which a film 500 nm thick on a mirror, with no reflection at its front, absorbs 0.7. With only the radiative loss of a perfect absorber with that gap, a film's efficiency would be 1.6%. That is as uncertain as the absorption near the edge.", "The shift exceeds the gap that it corrects, so the strength of the absorption near the edge is uncertain. Where that absorption is strong, the index is uncertain too, even at long wavelengths. In a magnet one shift for all transitions is crude, and those within an ion's own shell, which colour many such crystals, are missing.", "The remaining notes are on the crystal's structure and ground state.", "The magnetic order is undecided, since the lowest states are too close to rank with confidence.", "The gap depends on the order: in r²SCAN and on the same k-points, another state, with opposed spins and no net moment, has a gap that is 0.06 eV wider.", "Without a U, the gap in r²SCAN of a compound with moments on an open d shell can be several times too narrow.", "The ground state leaves out spin–orbit coupling, which is strong on Ru, and can change or remove the moments, and with them the order and any gap."]}, "run_times": {"this_property": ["HSE06 single point with band energies (20 atoms, 36 k-points, bands at 8 k-points, spin-polarised): 55 s on 16 vCPUs (AMD EPYC).", "r²SCAN single point with independent-particle optics (20 atoms, 192 k-points, 143 bands, k·p interpolation between the k-points, spin-polarised): 1.8 min on 16 vCPUs (Intel Xeon).", "r²SCAN single point with independent-particle optics (20 atoms, 192 k-points, 1 k-point for the optics, 35 empty bands, spin-polarised): 94 s on 16 vCPUs (Intel Xeon).", "Together these used 68 vCPU-minutes."]}}